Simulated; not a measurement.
{"formula": "Ca2Zn", "space_group": "I4/mcm", "property": "plasma frequency and Fermi velocity", "method": {"name": "r²SCAN", "program": "The DFT code and BoltzTraP2 26.3.1", "known_error": "In our tests on 28 metals, its plasma frequencies missed the measured ones by 13% in the median and were mostly too high, most of all in the magnets Fe and FeSn, at 1.7 and 2.6 times the measured."}, "notes": ["BoltzTraP2 interpolated the bands from 1800 irreducible k-points. The sums over the Fermi surface are at 300 K, without spin–orbit coupling. The plasma frequency is Drude's, unscreened. All electrons are taken to have one mean free path λ, which isn't calculated. Correlations that make electrons heavier are left out."], "values": {"plasma_frequency_eV": 4.48, "rms_fermi_velocity_1e5_m_per_s": 5.56, "resistivity_times_mean_free_path_1e-16_ohm_m2": 14.7, "lowest_plasma_frequency_eV": 4.32, "highest_plasma_frequency_eV": 4.8, "resistivity_times_mean_free_path_along_best_axis_1e-16_ohm_m2": 14.1, "resistivity_times_mean_free_path_along_worst_axis_1e-16_ohm_m2": 15.0}, "structure": {"cell": {"a": 7.481, "c": 6.65}, "sites": [["Ca", "8h", 0.1762, 0.6762, 0], ["Zn", "4a", 0, 0, 0.25]], "relaxed_in": "r²SCAN", "starting_structure": "a calculated one from the Alexandria database"}, "ground_state": {"method": "r²SCAN", "program": "dft", "energy_above_hull_meV_per_atom": 14, "magnetic_order": "none"}, "notes_on_the_results": {"notes": ["The plasma frequency is 4.32 eV in the ab plane and 4.80 along c, with a root mean square of 4.48. On their own k-mesh, these sums have 0.77 states per eV and atom at the Fermi level.", "The resistivity times λ is 15.0 × 10⁻¹⁶ Ω m² in the ab plane and 14.1 along c, with a harmonic mean of 14.7.", "The remaining notes are on the crystal's structure and ground state.", "The crystal lies 14 meV per atom above another structure of this formula, one built by analogy with a form of Ba₂Zn, in space group I4/mmm."]}, "run_times": {"this_property": ["r²SCAN single point with band energies, 2 runs (6 atoms, 256 k-points): 12 s (bands at 59 k-points) and 17 s (bands at 126 k-points) on 4 vCPUs (AMD EPYC).", "r²SCAN single point with band energies, 7 runs (6 atoms, 256 k-points): from 8 s (bands at 320 k-points) to 20 s (bands at 1,800 k-points) on 16 vCPUs (AMD EPYC), summing to 79 s.", "BoltzTraP2, band interpolation and Boltzmann transport, 5 runs (6 atoms, 6 bands): from 7 s (59 irreducible k-points) to 36 s (1,800 irreducible k-points) on 4 vCPUs (AMD EPYC), summing to 72 s.", "Together these used 28 vCPU-minutes."]}}